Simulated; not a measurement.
{"formula": "AgPO3", "space_group": "P2_1/c", "property": "point defect", "of": {"defect": "Eu on Ag's site"}, "method": {"name": "HSE06 supercell at one k-point, with the atoms held where r²SCAN left them after a search in PBEsol, and corrected for its size", "program": "VASP 6.6.1, with our DFT code for the band gap and the permittivities, and pydefect 0.10.1 for the correction", "known_error": "Levels of a 4f shell weren't checked against measurement, but in r²SCAN Eu's lay 1.1 and 2.9 eV nearer the valence band, in two crystals, than an empirical model of spectra puts them."}, "notes": ["Charges from +2 to 0 were calculated, in a supercell of 80 atoms whose images lie 10.4 Å apart. There, at one mean-value k-point, away from Γ, VASP relaxed eleven defect structures with PBEsol, and then, with r²SCAN, the best at each charge that the defect held. A relaxation stops, often at its first step in the second functional, once it is predicted to gain under 4 meV more in the first or 8 meV in the second, and that gain is counted. One that runs out of steps may have up to 50 meV left. The size correction (after Kumagai and Oba) uses a static permittivity of 7.1 to 10.5 by axis.", "Each charge's spin was set by Hund's rule.", "The remaining notes are on the crystal's structure and ground state.", "A crystal with this formula and space group has been made, but this one began from another, predicted structure, and needn't have the same arrangement of atoms.", "r²SCAN puts Cu's and Ag's filled d levels too high, so such a compound's gap is typically 0.8 to 1.5 eV too narrow, and can close."], "caution": "Some of these results are doubtful; see the notes after them.", "structure": {"cell": {"a": 5.825, "b": 4.278, "c": 11.272, "beta": 109.72}, "sites": [["Ag", "4e", 0.1685, 0.139, 0.4222], ["P", "4e", 0.3563, 0.6277, 0.6709], ["O", "4e", 0.1174, 0.4928, 0.6679], ["O", "4e", 0.4335, 0.6309, 0.2868], ["O", "4e", 0.3842, 0.7256, 0.0565]], "relaxed_in": "r²SCAN", "starting_structure": "a calculated one from the Alexandria database"}, "values": {"stable_charges": null, "transition_levels": null}, "ground_state": {"method": "r²SCAN", "program": "our DFT code", "energy_above_hull_meV_per_atom": 14, "magnetic_order": "none"}, "notes_on_the_results": {"notes": ["VASP then ran HSE06 on three of the defect's structures and on the perfect cell, with the atoms held. Those are the states that were stable in r²SCAN or might become so, with any other spin that lay lowest in PBEsol but that neither of the two could hold, and the hybrid hasn't tested any other charge. The valence-band top is the perfect cell's highest level, moved by r²SCAN's step from its k-point to the true top, and the gap of 3.8 eV is HSE06's by our DFT code.", "Its levels in HSE06 aren't settled, since not every run finished soundly.", "Counting from the valence-band top, the study from r²SCAN's energies, in the same gap, has (+2/+1) at 1.25 eV; (+1/0) at 3.65 eV.", "These further numbers aren't settled. By HSE06's own states, at +1 and 0, the charge is +1 throughout the gap.", "The remaining notes are on the crystal's structure and ground state.", "The crystal's relaxation moved far from the starting structure.", "The crystal lies 14 meV per atom above another structure of this formula, a measured one (COD 2229539) in space group P2_1/c too but with its atoms arranged differently."]}, "run_times": {"this_property": ["Our DFT code, r²SCAN single point (20 atoms, 36 k-points): 13 s on 4 vCPUs (Intel Xeon).", "Our DFT code, r²SCAN single point (20 atoms, 150 k-points): 10 s on 16 vCPUs (Intel Xeon).", "Our DFT code, HSE06 single point (20 atoms, 40 k-points): 70 s on 16 vCPUs (Intel Xeon).", "Our DFT code, r²SCAN single point with band energies (20 atoms, 80 k-points, bands at 4 k-points): 25 s on 4 vCPUs (Intel Xeon).", "Our DFT code, r²SCAN DFPT Γ-point phonons, permittivity and Born charges with their ground state (20 atoms, 60 k-points, further k-points of its own for the field's response): 87 s on 16 vCPUs (Intel Xeon).", "pydefect, finite-size charge corrections, 8 runs: 1 to 3 s each on 4 vCPUs, summing to 15 s.", "Its runs, timed or not, include those on the perfect crystal, and the semilocal search for the defect's structures."]}}